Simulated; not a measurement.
{"material": "P4/mmm CuAu(110) on P6₃/mmc AlTi₄N₃(0001)", "family": "joints between two conductors", "design": {"substrate": "AlTi4N3", "film": "CuAu", "fit": 1}, "method": "One abrupt interface between two stoichiometric slabs in vacuum, at 0 K, with the film strained to the substrate. Indices are on the axes of each space group's standard setting. Each crystal was relaxed beforehand in r²SCAN+rVV10 in VASP. The learned potential PET-MAD ranked its faces and endings, and with D3 chose the arrangement, and but for magnetic metals and some other magnets set the film's thinning and inner displacements and each slab's far face, which DFT holds as they are. r²SCAN+rVV10 in our DFT code (PAW, 480 eV, dipole correction) relaxed up to 6 Å on each side of the interface, and the same atoms of each slab alone, for up to three pairs of endings. The values are those of the pair with the highest work of separation less the cost of its two cuts, which is the potential's less what the bare slabs gain in DFT.", "check_against_measurements": {"summary": "The works were compared with published values for 30 pairs. The 6 pairs of solid elements, whose values rest on estimated surface energies, were 0.27 J/m² off (root mean square), but the 24 of a metal on a carbide, nitride or boride, mostly measured as liquid drops and then raised by 28% (the median by which the solid metals' calculated surface energies exceed their liquids' measured surface tensions), were 1.3 J/m² too high on average, and their differences hardly beat predicting none (1.15 against 1.26 J/m²). The work functions of 41 faces, nearly all of elements, were 0.31 eV off, and 0.11 eV too low on average. Works between other compounds, and the distance, are unchecked. About a fifth of the library was added after this comparison: most of its magnets, ordered alloys and semimetals, every crystal of over 24 atoms, and those with Pr, Nd or a noble gas.", "properties": {"work of separation": {"bar": "missed, with an error in a change of 1.18 J/m², against a bar of 0.45 and 1.44 for predicting no change", "least_change_taken_as_resolved": "1.45 J/m²"}, "contact potential": {"bar": "missed, with an error in a change of 0.41 eV, against a bar of 0.30 and 0.82 for predicting no change", "least_change_taken_as_resolved": "0.45 eV"}}}, "warnings": ["Nothing tests how far the two crystals would react in time, or whether this interface could be grown. Other faces, endings or oxygen contents can give very different values."], "caution": "Some of these results are doubtful; see the notes after them.", "substrate": {"formula": "AlTi4N3", "space_group": "P6_3/mmc", "face": "(0001)", "cells_in_the_ending": 1, "outer_planes_before_relaxing": "Ti, N at 1.2 Å, Ti at 2.4 Å", "on_the_relaxed_bare_face": "each element's outermost atom lies at a depth of 0.0 Å for Ti, 1.1 Å for N and 9.4 Å for Al", "bare_work_function_eV": 4.89}, "film": {"formula": "CuAu", "space_group": "P4/mmm", "face": "(110)", "cells_in_the_ending": 1, "outer_planes_before_relaxing": "CuAu, CuAu at 2.0 Å", "on_the_relaxed_bare_face": "each element's outermost atom lies at a depth of 0.0 Å for Au and 0.1 Å for Cu", "note": "The lattice lengths are the unstrained crystal's, and the bare levels the strained film's.", "bare_work_function_eV": 5.07}, "fit": "4 cells of CuAu(110) on 7 of AlTi₄N₃(0001), with [1-1-2] along [5-4-10], in 53.8 Å² and 104 atoms; the film is strained by −0.4% and −3.9% in the plane and +2.4% along its normal", "values": {"work_of_separation_J_per_m2": 4.45, "shortest_distance_across_A": 2.61, "contact_potential_eV": 0.19}, "standard_errors": {}, "definitions": {"work_of_separation_J_per_m2": "The energy to part the interface into two relaxed slabs, with the film still strained.", "shortest_distance_across_A": "The shortest distance between an atom of the substrate and one of the film.", "contact_potential_eV": "The film's work function less the substrate's, on the bare faces that join."}, "search": ["the learned potential PET-MAD, with D3's dispersion, relaxed 32 placings of 2 pairs of endings, and has a work of separation of 4.89 J/m² for this one", "AlTi₄N₃ ends, before relaxing and in one cell of its face, in Ti, N at 1.2 Å, Ti at 2.4 Å", "CuAu ends, before relaxing and in one cell of its face, in CuAu, CuAu at 2.0 Å", "CuAu's (110) is (100) on the fcc-like axes that are often used for it"], "other_endings": ["in the same DFT with AlTi₄N₃ ending in Al, Ti at 2.2 Å, which ranks 1.03 J/m² behind: contact potential +1.05 eV and work of separation 3.42 J/m², with a bare work function of 4.02 eV for AlTi₄N₃ and Au–Al nearest across (its joined cell's furthest atom, of Al, moved 0.15 Å)"], "bonding": "shortest distance across 2.61 Å (Au–Ti, the film's atom first); contacts within 1.17 times their covalent radii and 0.7 Å of both atoms' shortest: Au–Ti 18.6 per nm² at 2.61–2.93 Å, Cu–Ti 22.3 per nm² at 2.62–3.21 Å", "structure": {"cell_A": [[-1.489, 7.738, 0.0], [-5.957, -5.159, 0.0], [0.0, 0.0, 35.84]], "symbols": "Al Ti N Ti N Ti N Ti Al Ti N Ti N Ti N Ti Al Ti N Ti N Ti N Ti Al Ti N Ti N Ti N Ti Al Ti N Ti N Ti N Ti Al Ti N Ti N Ti N Ti Al Ti N Ti N Ti N Ti Cu Au Cu Au Cu Au Cu Au Cu Au Cu Au Cu Au Cu Au Cu Au Cu Au Cu Au Cu Au Cu Au Cu Au Cu Au Cu Au Cu Au Cu Au Cu Au Cu Au Cu Au Cu Au Cu Au Cu Au", "substrate_atoms": 56, "positions_from_the_learned_potential_A": [[-2.98, -1.72, 6.87], [-4.47, -2.58, 9.09], [-4.47, -0.86, 10.25], [-2.99, -1.72, 11.44], [-4.47, -2.58, 12.68], [-4.47, -0.86, 13.94], [-2.97, -1.73, 15.13], [-4.5, -2.55, 16.23], [-4.47, 0.86, 6.87], [-5.96, -0.0, 9.09], [-5.96, 1.72, 10.25], [-4.47, 0.86, 11.44], [-5.96, 0.0, 12.68], [-5.97, 1.72, 13.96], [-4.45, 0.87, 15.13], [-5.89, 0.01, 16.28], [-1.49, 0.86, 6.87], [-2.98, -0.0, 9.09], [-2.98, 1.72, 10.25], [-1.5, 0.86, 11.44], [-2.98, -0.0, 12.68], [-2.99, 1.71, 13.95], [-1.49, 0.85, 15.14], [-2.96, -0.02, 16.27], [-2.98, 3.43, 6.87], [-4.47, 2.58, 9.09], [-4.47, 4.3, 10.25], [-2.99, 3.44, 11.44], [-4.47, 2.58, 12.68], [-4.47, 4.29, 13.93], [-3.0, 3.43, 15.11], [-4.51, 2.61, 16.27], [-5.96, 3.43, 6.87], [-0.0, -0.0, 9.09], [-5.96, -3.44, 10.25], [-5.96, 3.44, 11.44], [-1.49, 7.74, 12.68], [-5.97, -3.45, 13.95], [-5.98, 3.45, 15.12], [-5.96, -5.15, 16.33], [-5.96, -1.72, 6.87], [-1.49, 2.58, 9.09], [-1.49, 4.3, 10.25], [-5.96, -1.72, 11.44], [-1.49, 2.58, 12.68], [-1.49, 4.3, 13.94], [-5.98, -1.72, 15.13], [-1.54, 2.58, 16.26], [-1.49, 6.01, 6.87], [-2.98, 5.16, 9.09], [-1.49, -0.86, 10.25], [-1.5, 6.02, 11.44], [-2.98, 5.16, 12.68], [-1.48, -0.86, 13.95], [-1.48, 6.01, 15.15], [-2.96, 5.15, 16.22], [-5.61, -2.55, 28.86], [-0.02, 0.03, 28.97], [-1.14, 1.32, 26.88], [-4.49, -3.84, 26.82], [-5.61, -2.55, 24.75], [-0.02, 0.03, 24.75], [-1.14, 1.32, 22.67], [-4.49, -3.83, 22.67], [-5.61, -2.55, 20.56], [-0.02, 0.02, 20.62], [-1.09, 1.32, 18.53], [-5.96, 3.83, 18.47], [-2.63, 0.03, 28.86], [-3.0, -2.55, 28.97], [-4.12, -1.26, 26.88], [-1.51, -1.26, 26.82], [-2.63, 0.03, 24.75], [-3.0, -2.55, 24.75], [-4.12, -1.26, 22.66], [-1.51, -1.27, 22.67], [-2.63, 0.03, 20.61], [-3.01, -2.54, 20.56], [-4.15, -1.25, 18.49], [-1.53, -1.2, 18.45], [-4.86, 2.61, 28.86], [-5.23, 0.03, 28.97], [-6.35, 1.32, 26.88], [-3.75, 1.32, 26.82], [-4.86, 2.61, 24.75], [-5.23, 0.03, 24.75], [-6.35, 1.32, 22.68], [-3.75, 1.32, 22.68], [-4.86, 2.61, 20.61], [-5.23, 0.03, 20.59], [-6.36, 1.31, 18.52], [-3.72, 1.31, 18.47], [-1.88, 5.19, 28.86], [-2.26, 2.61, 28.97], [-3.38, 3.9, 26.88], [-0.77, 3.9, 26.82], [-1.88, 5.19, 24.75], [-2.26, 2.61, 24.75], [-3.38, 3.9, 22.66], [-0.77, 3.9, 22.66], [-1.89, 5.19, 20.56], [-2.26, 2.6, 20.59], [-3.38, 3.89, 18.5], [-0.8, 3.9, 18.46]], "relaxed_positions_A": [[-2.98, -1.72, 6.87], [-4.47, -2.58, 9.09], [-4.47, -0.86, 10.25], [-2.99, -1.72, 11.44], [-4.48, -2.58, 12.68], [-4.47, -0.86, 13.94], [-2.98, -1.73, 15.15], [-4.49, -2.55, 16.25], [-4.47, 0.86, 6.87], [-5.96, -0.0, 9.09], [-5.96, 1.72, 10.25], [-4.47, 0.86, 11.44], [-5.96, -0.0, 12.69], [-5.97, 1.71, 13.95], [-4.46, 0.86, 15.15], [-5.9, 0.01, 16.29], [-1.49, 0.86, 6.87], [-2.98, -0.0, 9.09], [-2.98, 1.72, 10.25], [-1.5, 0.86, 11.44], [-2.98, -0.0, 12.68], [-2.99, 1.71, 13.95], [-1.49, 0.86, 15.15], [-2.95, -0.01, 16.29], [-2.98, 3.43, 6.87], [-4.47, 2.58, 9.09], [-4.47, 4.3, 10.25], [-2.99, 3.44, 11.44], [-4.47, 2.58, 12.68], [-4.47, 4.29, 13.94], [-3.0, 3.43, 15.13], [-4.51, 2.61, 16.28], [-5.96, 3.43, 6.87], [-0.0, -0.0, 9.09], [-5.96, -3.44, 10.25], [-5.96, 3.44, 11.44], [-1.49, 7.74, 12.69], [-5.97, -3.45, 13.95], [-5.98, 3.45, 15.14], [-5.96, -5.15, 16.32], [-5.96, -1.72, 6.87], [-1.49, 2.58, 9.09], [-1.49, 4.3, 10.25], [-5.96, -1.72, 11.44], [-1.5, 2.58, 12.69], [-1.49, 4.29, 13.95], [-5.98, -1.72, 15.15], [-1.55, 2.58, 16.28], [-1.49, 6.01, 6.87], [-2.98, 5.16, 9.09], [-1.49, -0.86, 10.25], [-1.5, 6.02, 11.44], [-2.98, 5.16, 12.68], [-1.49, -0.86, 13.95], [-1.48, 6.01, 15.17], [-2.97, 5.15, 16.25], [-5.61, -2.55, 28.9], [-0.02, 0.03, 29.01], [-1.14, 1.32, 26.92], [-4.49, -3.84, 26.86], [-5.61, -2.54, 24.79], [-0.02, 0.04, 24.79], [-1.14, 1.32, 22.72], [-4.49, -3.82, 22.7], [-5.61, -2.54, 20.59], [-0.02, 0.03, 20.66], [-1.11, 1.32, 18.55], [-5.97, 3.85, 18.49], [-2.63, 0.03, 28.9], [-3.0, -2.55, 29.01], [-4.12, -1.26, 26.92], [-1.51, -1.26, 26.86], [-2.63, 0.04, 24.79], [-3.0, -2.54, 24.79], [-4.11, -1.25, 22.7], [-1.51, -1.27, 22.71], [-2.62, 0.04, 20.66], [-3.01, -2.54, 20.59], [-4.15, -1.24, 18.49], [-1.53, -1.21, 18.49], [-4.86, 2.61, 28.9], [-5.23, 0.03, 29.01], [-6.35, 1.32, 26.92], [-3.75, 1.32, 26.86], [-4.86, 2.62, 24.79], [-5.23, 0.04, 24.79], [-6.35, 1.33, 22.72], [-3.75, 1.33, 22.72], [-4.86, 2.62, 20.65], [-5.23, 0.04, 20.62], [-6.35, 1.33, 18.54], [-3.72, 1.32, 18.5], [-1.88, 5.19, 28.9], [-2.26, 2.61, 29.01], [-3.38, 3.9, 26.92], [-0.77, 3.9, 26.86], [-1.88, 5.2, 24.79], [-2.26, 2.62, 24.79], [-3.38, 3.91, 22.7], [-0.76, 3.9, 22.69], [-1.89, 5.2, 20.6], [-2.26, 2.61, 20.63], [-3.38, 3.89, 18.51], [-0.79, 3.91, 18.5]], "largest_force_eV_per_A": 0.018}, "notes_on_the_results": {"warnings": ["The calculated cell of CuAu differs in shape from its measured one by over 5%, so the fit and the strains may not be the real crystal's."]}, "run_times": ["structure search with the learned potential PET-MAD and D3 (104 atoms): 129 s on 16 vCPUs (AMD EPYC).", "r²SCAN+rVV10 relaxation of a slab in our DFT code, 5 runs (48 to 104 atoms): 92 to 625 s each on 16 vCPUs (AMD EPYC, Intel Xeon).", "r²SCAN+rVV10 single point of a slab in our DFT code, 5 runs (48 to 104 atoms): 57 to 424 s each on 16 vCPUs (AMD EPYC, Intel Xeon)."]}